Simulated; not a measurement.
{"formula": "Sc3CrO6", "space_group": "R-3", "property": "band gap", "method": {"name": "HSE06, without phonons or spin–orbit coupling", "program": "dft", "known_error": "In our tests on 44 magnetic insulators of 3d metals, HSE06 missed the measured gap, mostly an edge of absorption, by 0.7 eV on average, and was usually too wide."}, "notes": ["Excitations within a partly filled d shell can absorb light far below this gap.", "Coordinates of k are in the reciprocal axes of the conventional cell.", "The remaining notes are on the crystal's structure and ground state.", "r²SCAN+U can choose the wrong magnetic order, or give one to a crystal that really has none."], "caution": "The crystal's structure or ground state is in some doubt; see the notes after the results.", "values": {"band_gap_eV": 4.79, "gap_type": "direct", "valence_top_at": "zone-boundary point k = (0.5, 0.5, 0)", "conduction_bottom_at": "zone-boundary point k = (0.5, 0.5, 0)", "least_direct_gap_eV": 4.79, "sizes_of_the_largest_moments_within_atomic_spheres_μB": {"Cr": 2.48}}, "structure": {"cell": {"a": 8.773, "c": 10.225}, "sites": [["Sc", "18f", 0.0426, 0.2673, 0.2051], ["Cr", "3a", 0, 0, 0], ["Cr", "3b", 0, 0, 0.5], ["O", "18f", 0.0247, 0.2087, 0.4009], ["O", "18f", 0.0274, 0.1867, 0.8784]], "relaxed_in": "r²SCAN+U (U = 1 eV on Cr)", "starting_structure": "a calculated one from the Alexandria database"}, "ground_state": {"method": "r²SCAN+U", "program": "dft", "energy_above_hull_meV_per_atom": 0, "band_gap_eV": 3.26, "magnetic_order": "ferromagnetic", "kind_of_order_is_decided_in_this_method": false}, "notes_on_the_results": {"notes": ["Both edges belong to the majority spin.", "The remaining notes are on the crystal's structure and ground state.", "The magnetic order is undecided, since the lowest states are too close to rank with confidence.", "The gap depends on the order: in r²SCAN+U and on the same k-points, another state, with opposed spins and no net moment, has a gap that is 0.24 eV wider."]}, "run_times": {"this_property": ["HSE06 single point with band energies (20 atoms, 3×3×3 k-mesh, bands at 3 k-points, spin-polarised): 34 s on 16 vCPUs (AMD EPYC)."]}}